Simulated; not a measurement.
{"formula": "Fr2KV3F12", "space_group": "R-3", "property": "electric field gradients and quadrupole couplings", "method": {"name": "r²SCAN+U (U = 1 eV on V)", "program": "dft", "known_error": "In our tests on 74 crystals, none a known magnet or with a U, 83 quadrupole couplings lay typically 10% from the measured ones, but small ones can be far off, and in four salts with nearly degenerate d orbitals Fe's Mössbauer splittings were mostly 1.6 to 3 times too large."}, "notes": ["The gradients are for atoms at rest. Vzz is the tensor's principal value of largest size. A coupling is the size of eQVzz/h, for the isotope's tabulated quadrupole moment Q (Stone, IAEA, INDC(NDS)-0833, 2021). A site's number counts its element's sites in the structure's order.", "We haven't compared a gradient at Fr with measurement, so the known error doesn't cover it.", "The gradients are those of the magnetic state, whose order, uneven filling of the orbitals or slight distortion can give a site a gradient or an asymmetry that the structure's symmetry forbids. Where it makes a site's atoms differ, the largest is given. An NQR line leaves out the hyperfine field of that order, which would split it.", "The values leave out spin–orbit coupling.", "The remaining notes are on the crystal's structure and ground state.", "Nearly all the compounds of Fr from which the hull is built are copies of like elements' compounds, so a missing competing phase is likelier than usual.", "In our tests on five chlorides and bromides, the gap in r²SCAN with a U was up to 1.5 eV too narrow. We have tested no fluoride, whose gap may be several eV too narrow.", "r²SCAN+U can choose the wrong magnetic order, or give one to a crystal that really has none.", "With a U, an order of the d orbitals can distort a crystal far more than it really does."], "caution": "Some of these results are doubtful; see the notes after them.", "structure": {"cell": {"a": 7.539, "c": 18.967}, "sites": [["Fr", "6c", 0, 0, 0.3852], ["K", "3a", 0, 0, 0], ["V", "9d", 0.5, 0, 0.5], ["F", "18f", 0.02, 0.5084, 0.401], ["F", "18f", 0.0789, 0.5443, 0.8266]], "relaxed_in": "r²SCAN+U (U = 1 eV on V)", "starting_structure": "a guess, made by putting other elements into another crystal's structure, with its cell estimated from like compounds, by learned potentials and a fit to DFT's volumes"}, "values": {"sites": {"Fr": {"Vzz_1e21_V_per_m2": -8.86, "asymmetry": 0.0}, "K": {"Vzz_1e21_V_per_m2": 1.88, "asymmetry": 0.0, "isotope": "39K", "quadrupole_coupling_size_MHz": 2.74, "highest_NQR_line_MHz": 1.37}, "V": {"Vzz_1e21_V_per_m2": 7.31, "asymmetry": 0.87, "Vzz_axis": "at right angles to c (towards a neighbouring F)", "isotope": "51V", "quadrupole_coupling_size_MHz": 9.19, "highest_NQR_line_MHz": 1.81}, "F1": {"Vzz_1e21_V_per_m2": 5.51, "asymmetry": 0.74}, "F2": {"Vzz_1e21_V_per_m2": 8.68, "asymmetry": 0.14}}}, "ground_state": {"method": "r²SCAN+U", "program": "dft", "energy_above_hull_meV_per_atom": 0, "magnetic_order": "ferromagnetic", "kind_of_order_is_decided_in_this_method": false}, "notes_on_the_results": {"notes": ["By Löwdin's projections, V's d orbitals hold 3.09 electrons, and dxy + dx²−y² − (dxz + dyz)/2 − dz² is +0.41, with z along the axis of Vzz. These counts move charge from anions to cations, so they compare only between sites with like neighbours, and to about 0.03 electron. A positive imbalance makes Vzz more positive, but uneven p orbitals, which aren't counted, often outweigh it.", "Where the asymmetry is near 1, Vzz's sign and axis say little.", "The remaining notes are on the crystal's structure and ground state.", "The crystal's structure is within 0.1 Å of space group R-3m.", "The crystal's relaxation began in space group R-3m with 18 atoms in the primitive cell, and didn't keep that symmetry.", "The magnetic order is undecided, since the lowest states are too close to rank with confidence.", "The electrons with a U may settle in several states, and this is the lowest that a search found in this cell."]}, "run_times": {"this_property": ["r²SCAN+U single point with electric field gradients (18 atoms, 256 k-points, spin-polarised): 50 s on 16 vCPUs (Intel Xeon).", "r²SCAN+U single point (18 atoms, 256 k-points, spin-polarised): 98 s on 16 vCPUs (Intel Xeon).", "Together these used 39 vCPU-minutes."]}}